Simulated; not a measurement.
{"formula": "Sr4Se3S", "space_group": "P4/mmm", "property": "self-trapping of a carrier as a small polaron", "of": {"carrier": "hole"}, "method": {"name": "r²SCAN+rVV10 supercell at one k-point, searched from several distortions in PBEsol, with the carrier's self-interaction avoided by taking its energy from an orbital of the distorted, neutral cell and its forces from a run with a twentieth of it, and corrected for the cell's size", "program": "VASP 6.6.1, with our DFT code for the permittivities, and pydefect 0.10.1 for the correction", "known_error": "In 34 cases in oxides and halides, of which only three were free holes, it agreed with measurement on whether a carrier traps itself."}, "notes": ["A starting distortion around a single atom was calculated for Se and S, and for no other element.", "Only a few of the crystal's bonds and sites were distorted, so a trap elsewhere isn't ruled out.", "The remaining notes are on the crystal's structure and ground state.", "The gap in r²SCAN+rVV10 is typically 20 to 30% too narrow, by our tests."], "caution": "Some of these results are doubtful; see the notes after them.", "values": {"trapping_energy_eV": 0.0}, "structure": {"cell": {"a": 4.377, "c": 12.371}, "sites": [["Sr", "1a", 0, 0, 0], ["Sr", "1b", 0, 0, 0.5], ["Sr", "2h", 0.5, 0.5, 0.2549], ["Se", "1c", 0.5, 0.5, 0], ["Se", "2g", 0, 0, 0.2516], ["S", "1d", 0.5, 0.5, 0.5]], "relaxed_in": "r²SCAN+rVV10", "starting_structure": "a calculated one from the Open Quantum Materials Database"}, "ground_state": {"method": "r²SCAN+rVV10", "program": "our DFT code", "energy_above_hull_meV_per_atom": 8, "magnetic_order": "none"}, "notes_on_the_results": {"notes": ["The supercell has 48 atoms, and its images lie 9.8 Å apart. In that cell, at one mean-value k-point, away from Γ, VASP relaxed three starting distortions with PBEsol, and then with r²SCAN+rVV10 the lowest that stayed localised and the likeliest that didn't. In r²SCAN+rVV10, at that k-point, the undistorted cell's highest filled orbital is 93% on Se and 6% on Sr, counting only what lies within spheres about the atoms.", "No self-trapped hole was found. Held on a single S (one with 6 Sr neighbours), it costs 0.31 eV more than a free hole at the valence-band top, and is on the verge of spreading out. So the trapping energy is given as 0. A large polaron, wider than the cell, isn't ruled out.", "Another form of this crystal is 4 meV per atom lower, so this one may be unstable to a distortion that this supercell can't hold."]}, "run_times": {"this_property": ["Our DFT code, r²SCAN single point, 2 runs (8 atoms): 12 s (36 k-points) and 19 s (144 k-points) on 4 vCPUs (Intel Xeon).", "Our DFT code, r²SCAN single point with band energies, 2 runs (8 atoms, 36 k-points): 10 s (bands at 8 k-points) and 16 s (bands at 40 k-points) on 4 vCPUs (Intel Xeon).", "Our DFT code, r²SCAN DFPT Γ-point phonons, permittivity and Born charges with their ground state (8 atoms, 72 k-points, further k-points of its own for the field's response): 55 s on 16 vCPUs (Intel Xeon).", "pydefect, finite-size charge corrections, 5 runs: 2 to 4 s each on 4 vCPUs (Intel Xeon), summing to 12 s."]}}